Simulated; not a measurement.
{"formula": "YScPdPt", "space_group": "F-43m", "property": "optical response and colour of a metal", "method": {"name": "r²SCAN", "program": "dft", "known_error": "In our tests on 21 metals, its reflectance near 633 nm missed the measured one by 4 percentage points in the median, but by 19 to 28 in copper, TiN and AuAl₂, and in an earlier test by 38 in VN."}, "notes": ["The spectrum is that of independent particles, without local fields or spin–orbit coupling. The free electrons' damping isn't calculated, but taken as 0.1 eV. The transitions between bands are smeared by 0.1 eV, and their lifetimes, which would smooth peaks and dips, are left out.", "A reflectance is a flat surface's at normal incidence, and the colour is that of its mirror reflection in daylight. They and ε are means over polarisations. The film is free-standing and has that mean ε, and the sunlight is AM1.5G. The sphere is far smaller than the wavelength, and a value for a range is a mean over photon energy.", "The lowest plasmon is taken as the first energy at which ε₁ rises through zero with an ε₂ under 2, or under 5 if that zero is sharp. The strongest peak of energy loss can lie far higher. Over 8 eV ε₁ often grazes zero, so the plasmon can be many eV wide, and another zero could have counted. Its energy hasn't been tested against measurement."], "values": {"unscreened_plasma_energy_of_free_electrons_eV": 5.99, "lowest_plasmon_eV": 11.96, "interband_onset_eV": null, "reflectance_percent": {"450 nm": 33, "550 nm": 51, "633 nm": 56, "650 nm": 57}, "permittivity_at_633_nm": {"ε1": -5.3, "ε2": 9.5}, "interband_ε2": {"0.5 eV": 64, "0.75 eV": 18, "1 eV": 11, "1.25 eV": 10, "1.5 eV": 9.1, "2 eV": 8.7, "3 eV": 3.9, "5 eV": 12}, "plasmonic_quality_−ε1/ε2_at_633_nm": 0.56, "colour_CIELAB": {"L*": 76, "a*": -1, "b*": 20, "C*": 20}, "sunlight_absorbed_by_an_opaque_piece_percent": 38, "daylight_through_a_10_nm_film_percent": 47, "absorption_of_a_small_sphere_in_water_um2_per_um3": {"400 to 700 nm": 33, "700 to 1350 nm": 7.6}, "mean_interband_ε2_from_800_to_2500_nm": 17}, "structure": {"cell": {"a": 6.786}, "sites": [["Y", "4a", 0, 0, 0], ["Sc", "4b", 0.5, 0.5, 0.5], ["Pd", "4c", 0.25, 0.25, 0.25], ["Pt", "4d", 0.75, 0.75, 0.75]], "relaxed_in": "r²SCAN", "starting_structure": "a calculated one from the Alexandria database"}, "ground_state": {"method": "r²SCAN", "program": "dft", "energy_above_hull_meV_per_atom": 60, "magnetic_order": "none"}, "notes_on_the_results": {"notes": ["The mean ε₁ first rises through zero at 2.81 eV, but with an ε₂ of 4.5 that is too damped to count as a plasmon. With such a loss a zero counts only if its width is under a fifth of its energy, and this one's width is 1.02 eV. The lowest zero that is sharp, or has little loss, is the plasmon at 11.96 eV.", "Up to 8 eV, the mean ε₂ of the transitions between bands has a local peak of 16 at 4.7 eV. It is already over 1 at 0.3 eV, the lowest energy that is looked at, so no onset is given. A clear window, in which it stays under 1 just above the plasmon, is looked for only where the plasmon lies under 5 eV.", "Between 0.5 and 5 eV, a small sphere of it in water absorbs with its most prominent peak at 2.72 eV, where its cross-section for each volume is 44 μm² per μm³ and ε is −0.70 + 5.1i. The sphere's plasmon needs ε₁ near −3.5 and a small ε₂."]}, "run_times": {"this_property": ["r²SCAN single point with independent-particle optics (4 atoms, 9×9×9 k-mesh, 74 bands, k·p interpolation between the k-points): 43 s on 4 vCPUs (Intel Xeon)."]}}